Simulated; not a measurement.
{"formula": "Rb4CuZn3F12", "space_group": "I4/mmm", "property": "relaxed structure and formation energy", "method": {"name": "r²SCAN", "program": "dft", "known_error": "On oxides and halides in our tests, it missed measured formation enthalpies by 0.07 eV per atom and volumes by 1% on average. Its competing phases and elements may have used any of our builds. Put on one zero, their energies agreed within 0.13 meV per atom in nine of ten, but about one magnetic run in fifty ended in another state."}, "notes": ["A learned potential took the relaxation's first steps, and DFT finished it. No distortion of lower symmetry was looked for, except any that an order of spins or orbitals brings, so the crystal may be unstable against one.", "The hull is built from a list of measured and predicted phases of these elements, in the same method. Most of those were relaxed by a learned potential and then loosely by DFT, which in a few left the potential's cell as it was.", "In our tests the cohesive energies of 22 transition metals missed by 0.4 eV per atom on average, and a compound carries its elements' errors in proportion.", "A label such as Zn1 counts that element's sites, in the structure's order.", "The formation energy is relative to bcc Rb, fcc Cu, hcp Zn and F₂ molecules.", "Our list of phases has no other structure of this formula, so none was compared.", "r²SCAN can choose the wrong magnetic order, or give one to a crystal that really has none."], "caution": "Some of these results are doubtful; see the notes after them.", "structure": {"cell": {"a": 8.264, "c": 8.128}, "sites": [["Rb", "8f", 0.25, 0.25, 0.25], ["Cu", "2a", 0, 0, 0], ["Zn", "2b", 0, 0, 0.5], ["Zn", "4c", 0, 0.5, 0], ["F", "4d", 0, 0.5, 0.25], ["F", "4e", 0, 0, 0.2351], ["F", "8i", 0.2569, 0, 0], ["F", "8j", 0.2559, 0.5, 0]], "relaxed_in": "r²SCAN", "before_relaxation": {"source": "a calculated one from the Alexandria database", "space_group": "Im-3m", "cell": {"a": 8.358}, "sites": [["Rb", "8c", 0.25, 0.25, 0.25], ["Cu", "2a", 0, 0, 0], ["Zn", "6b", 0, 0.5, 0.5], ["F", "12d", 0.25, 0, 0.5], ["F", "12e", 0.2503, 0, 0]]}}, "values": {"formation_energy_eV_per_atom": -2.696, "energy_above_hull_meV_per_atom": 12, "cohesive_energy_eV_per_atom": 3.79, "band_gap_eV": 1.07, "density_g_per_cm3": 4.96, "volume_Å3_per_atom": 13.88, "magnetic_order": "antiferromagnetic", "kind_of_order_is_decided_in_this_method": false, "net_moment_μB_per_formula_unit": 0.0, "dimensions_of_bonding": 3, "is_polar": false, "nearest_neighbours_Å": {"Cu–F": 1.91, "Zn–F": 2.01, "Rb–F": 2.9}, "neighbours": {"Rb": "12 F (8 at 2.90 and 4 at 2.92 Å) [RbF₁₂ cuboctahedron]", "Cu": "6 F (2 at 1.91 and 4 at 2.12 Å) [CuF₆ octahedron, uneven bonds]", "Zn1 and Zn2": "6 F at 2.01 to 2.15 Å [ZnF₆ octahedron]", "F1 and F4": "2 Zn at 2.02 to 2.11 Å (180° apart) and 4 Rb at 2.90 to 2.92 Å", "F2 and F3": "1 Cu at 1.91 to 2.12 Å, 1 Zn at 2.01 to 2.15 Å (Cu–F–Zn 180°) and 4 Rb at 2.90 to 2.92 Å"}, "shortest_distances_of_other_pairs_Å": {"Rb–Cu": 3.56, "Rb–Zn": 3.56}, "lowest_mixture_of_other_formulas": [{"formula": "RbZnF3", "space_group": "Pm-3m", "share_of_atoms": 0.75, "formation_energy_eV_per_atom": -2.817, "structure_is_by_analogy": true}, {"formula": "RbCuF3", "space_group": "I4/mcm", "share_of_atoms": 0.25, "formation_energy_eV_per_atom": -2.38, "structure_is_from": "the Materials Project"}], "energy_above_that_mixture_meV_per_atom": 12}, "notes_on_the_results": {"notes": ["The crystal's relaxation began in space group Im-3m with 20 atoms in the primitive cell, and didn't keep that symmetry.", "Through its 6 F, Cu shares corners with 6 Zn. Through its 6 F, each Zn shares corners with 2 Cu and 4 Zn (Zn–F–Zn 180°). That count leaves out Rb.", "The magnetic order is undecided, since the lowest states are too close to rank with confidence. The spins lie 7.1 Å or more apart and hardly couple, so they would be paramagnetic at all but the lowest temperatures.", "The starting structure's symmetry leaves electrons in a partly filled degenerate level, so strains that split it were tried too, and led to this state.", "Whether the band gap is direct is left open, since the calculated cell, of 40 atoms, is nearly 8 copies of a smaller one, whose bands it folds together.", "Without a U, the gap in r²SCAN of a compound with moments on an open d shell can be several times too narrow."]}, "run_times": {"relaxation_and_ground_state": ["The learned potential PET-MAD, first guess at the structure, which DFT may not use (20 atoms): 12 s on 4 vCPUs (AMD EPYC).", "r²SCAN single point, 5 runs (spin-polarised): from 12 s (20 atoms, 4×4×4 k-mesh, light settings) to 31 s (20 atoms, 32 k-points) on 4 vCPUs, summing to 1.8 min.", "r²SCAN single point (20 atoms, 7×7×7 k-mesh, spin-polarised): 23 s on 16 vCPUs (Intel Xeon).", "r²SCAN relaxation (20 atoms, 6×6×6 k-mesh, spin-polarised, 5 steps): 29 s on 16 vCPUs (AMD EPYC).", "r²SCAN single point, 6 runs (20 atoms, light settings): from 4 s (4×4×4 k-mesh) to 12 s (4×4×4 k-mesh, spin-polarised) on 4 vCPUs, summing to 57 s.", "r²SCAN single point, 6 runs (spin-polarised): from 6 s (40 atoms, 3×3×3 k-mesh, light settings) to 45 s (40 atoms, 96 k-points) on 16 vCPUs, summing to 2.4 min.", "r²SCAN relaxation, 2 runs (spin-polarised): 17 s (20 atoms, 4×4×4 k-mesh, 8 steps) and 44 s (40 atoms, 32 k-points, 7 steps) on 16 vCPUs (Intel Xeon).", "r²SCAN single point with band energies, 2 runs (40 atoms, 96 k-points, spin-polarised): 1.8 min (bands at 37 k-points) and 2.0 min (bands at 51 k-points) on 16 vCPUs (Intel Xeon).", "Together these used 2.3 vCPU-hours."]}}